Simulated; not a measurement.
{"formula": "Fe2MnAl", "space_group": "I4mm", "property": "core-level shift in X-ray photoemission", "of": {"line": "Fe 2p", "reference": "LaFePO, in space group 129"}, "method": {"name": "r²SCAN without spin–orbit coupling, with a core electron lifted to the Fermi level on one atom in a supercell of 64 atoms, and the valence electrons relaxed (ΔSCF). Our own script subtracts the reference crystal's result", "program": "VASP 6.6.1", "known_error": "Our only tests on magnets were ten lines of Fe, Co, Ni, NiO, Co₃Sn₂S₂, CuBi₂O₄ and VN (to which r²SCAN gives moments), of which divalent Cu's lay 1.5 eV below the measured one, and the others from 0.7 below to 0.4 above, while in ionic oxides without moments most lines were about 1 eV too high."}, "notes": ["A positive shift is a higher binding energy than the reference's. The initial-state part is from the level's depth in the ground state, and the screening part is positive where the hole is screened less well than in the reference. Satellites, vibrations and surfaces are left out.", "The level's depth is from the crystal's own cell, and the screening part from two runs of the supercell with the same settings, with the hole and without. There the hole's atom is a species of its own, and the others may have softer PAW files.", "The reference was calculated at its structure as relaxed in r²SCAN.", "The remaining notes are on the crystal's structure and ground state.", "r²SCAN puts the magnetic metals Cr, Fe and Co too low in energy beside many of their compounds, so one that has been made can seem unstable, most of all where that element is among its competing phases.", "A non-collinear magnetic order, of which none was calculated, may be lower.", "r²SCAN can give a metal moments that are too large, or that the real one lacks, and can choose the wrong order."], "caution": "Some of these results are doubtful; see the notes after them.", "structure": {"cell": {"a": 3.622, "c": 7.716}, "sites": [["Fe", "4b", 0, 0.5, 0], ["Mn", "2a", 0, 0, 0.2472], ["Al", "2a", 0, 0, 0.7484]], "relaxed_in": "r²SCAN", "starting_structure": "a calculated one from the Materials Project"}, "values": {"binding_energy_from_the_fermi_level_eV": 707.19, "binding_energy_shift_eV": 0.39, "initial_state_part_eV": 0.37, "screening_part_eV": 0.01, "counted_from": "the Fermi level", "reference_counted_from": "the Fermi level"}, "ground_state": {"method": "r²SCAN", "program": "our DFT code", "energy_above_hull_meV_per_atom": 85, "magnetic_order": "antiferromagnetic"}, "notes_on_the_results": {"notes": ["The spins were started in the crystal's antiferromagnetic order. The reference, LaFePO, is calculated with no moments allowed, so any shift includes what the moments themselves do. The calculated moment on Fe, if it is real, would split the line into a multiplet. That is left out, since the level is averaged over both spins, so a spectrum's tallest peak may lie elsewhere. The hole changes its atom's valence moment from 2.5 to 1.5 μB. A real line then has satellites, and this is the energy of its best screened part.", "The remaining notes are on the crystal's structure and ground state.", "The crystal's structure is within 0.1 Å of space group I4/mmm.", "The crystal's relaxation began in space group Fm-3m with 4 atoms in the primitive cell, and didn't keep that symmetry.", "Another structure of this formula, one from the Materials Project in space group F-43m, lies 71 meV per atom below the crystal."]}, "run_times": {"this_property": ["VASP, r²SCAN ground state with its core levels, 2 runs (8 atoms): 6.1 min (968 k-points, spin-polarised) and 13 min (648 k-points) on 16 vCPUs (AMD EPYC).", "VASP, r²SCAN ΔSCF core-level binding energy from a ground state and a core-hole run, 2 runs (64 atoms, 3×3×3 k-mesh): 51 min and 51 min (spin-polarised) on 16 vCPUs (Intel Xeon).", "Together these used 32 vCPU-hours.", "Its runs, timed or not, include those on its reference."]}}